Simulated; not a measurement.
{"film": "amorphous InGaZnO₄ (cooled at 270 K/ps)", "defect": "one added H", "series": "Added H atoms in amorphous InGaZnO₄ (cooled at 270 K/ps), from site to site", "method": "Plane-wave PAW DFT in our DFT code, at the one k-point (¼, ¼, ¼) and at the film's own fixed lattice. r²SCAN found the structures, with the middle of a smooth cutoff at 330 eV in the searches and then at 540 eV. HSE06, DD-PBE0 and HISS are single points at those structures, at 510 eV. DD-PBE0 has 1/ε∞ = 0.279 of exact exchange, by the film's calculated ε∞, and HISS is a double range-separated hybrid. An even number of electrons was relaxed without spin, and then tested for a lower magnetic state in r²SCAN, but in the hybrids only at saddles with a narrow gap. \"HSE06, relaxed\" is no single point, but has each structure converged again in HSE06. At each charge DFT relaxed starting structures about the site, and for a full shell that stayed there a learned potential proposed more. The lowest form at the site was taken, which needn't be the lowest in the cell. Where hops were searched, it then settled, step by step, into any lower minimum that it reaches with its electrons kept, either over less than 0.2 eV or, if that minimum is no hop away, by a way no higher than its lowest hop. Values are for the settled form unless they say otherwise. H was searched throughout one sphere, of radius 3.5 Å about an O, so its forms lie at different places. At +1 it's a hydroxyl. At −1 it was searched as H⁻ on metal, and separately as a hydroxyl beside two electrons that metals trap within 4.2 Å of the H, and a level takes the lower of those in each method unless it says otherwise. That second search mostly began by drawing two metals together as the O between them made way. It had no learned potential, hops or settling, so how fast its form arises is unknown, and charge 0 wasn't started from it. A hop moves an O or H by over 1.5 Å to another site, or changes what an H is bonded to. It keeps any trapped electrons at every minimum and saddle on its way, and in r²SCAN has a barrier back of at least 0.15 eV. Its barrier is r²SCAN's highest saddle over the start, with no zero-point energy or correction for images. Where it has several, those within 0.1 eV of that one were tested too, and some lower ones, as where its prefactor is large. Its rate adds the waiting time over any of them that lengthens the wait by a quarter or more in some method. An untested one may still be the slowest. A rate is along that one way, and counts no time in any minimum but the start. A hop's end may fall further. A single hop may be undone, so these aren't the activation energies of diffusion. Climbing-image nudged elastic bands (NEBs) ran towards the likeliest neighbouring minima. A saddle was sought at each hump, and any that converged was relaxed down both sides, until saddles, or NEBs with no hump, joined the two ends, or a few rounds had run. The lowest hops found are given, with each sort of end in turn. Rates are from harmonic transition-state theory with quantum modes and no thermal expansion, times Skodje and Truhlar's tunnelling factor for a parabolic barrier. A prefactor is one saddle's rate divided by exp(−barrier/kT), so it includes the zero-point energy, which the barrier leaves out. Every method's rate has r²SCAN's prefactor, in which any other mode within 15 cm⁻¹ of zero counts as 15. The modes are the whole cell's, at the lower cutoff. Structures and charges are r²SCAN's. In, Ga and Zn count as bonded to O within 2.65, 2.35 and 2.5 Å, and to H within 2.45, 2.2 and 2.25. A bond to O is broken or made if it passes that by 0.15 Å on both sides. Coordinates are in Å from the O, the vacant site, the H or the middle of two H.", "film's_making": "The film is modelled by 8 cubic, periodic and stoichiometric cells of 168 atoms, with no surface and no hydrogen of their own. A learned potential cooled each from a melt, at 270 K/ps from 1,900 to 700 K, at no pressure. r²SCAN relaxed the cells to zero pressure, though a cube keeps a shear stress of about 1 GPa, and aged them: it put a vacancy (neutral, and +2) or a proton at each O, or a hydride beside each metal atom, relaxed, undid that and relaxed again, and kept any form that was over 0.04 eV lower with no O–O or metal–metal bond. A wider search can still find lower ones. A sputtered or ALD film isn't made so, and its structure may differ.", "known_errors": "At 34 sites r²SCAN's search was repeated with twice the effort and another seed. Of their 50 lowest barriers, 37 stayed within 0.05 eV. The rest moved by a median of 24%, and three several-fold, mostly as the defect began in another form. At the full cutoff and with opposite finite differences, 12 hops' r²SCAN prefactors moved by 0.08 of a decade (root mean square; 20%), but the harmonic approximation itself wasn't tested. Converged again in cells eight times as large, in r²SCAN at the lower cutoff, 61 barriers moved by 0.10 eV (root mean square; 12% of their mean), and most where the defect rearranges the film widely. Nine more had saddles whose filled level lay over r²SCAN's conduction edge or within 0.3 eV of it, and at least four of those ionised. Even with their electrons kept at the defect, the nine fell by 25% on average (17% in HSE06 at those structures), and two by over 75%. At the same structures, 31 r²SCAN barriers differed in VASP by 0.05 eV (root mean square; 6%). Against the RPA at the same structures, 36 barriers of defects with H were on average 12% lower in r²SCAN, and 7 to 8% in HSE06 and DD-PBE0, while HISS's scattered by 12%. For 24 of bare vacancies, the root mean square difference was 5% in HSE06 and DD-PBE0, 10% in r²SCAN and 14% in HISS. ", "lab_check": "We found no measurement of single hops in a film, or of H⁻'s, so only H⁺'s long-range diffusion was tested. For H⁺ in crystalline In₂O₃, HSE06's diffusivity at 450 °C was 6 times the measured one, within our bar of 30 times, but its activation energy was 44% (0.21 eV) too high, which misses our bar of 25%. In amorphous InGaZnO₄, HSE06's diffusivity (a geometric mean of eight cells) was off from four measured ones by a factor of 12 (from the logarithms' root mean square), within the bar of 30, being about 12 times too low at 100 °C and 19 times too high at 400. Its activation energy was 54% (0.44 eV) over the slope through those four, which misses the bar of 25%, and the other methods' were 46 to 68% over. The search was widened after the first comparison, in which HSE06 had a factor of 14 and 61%. The four are from one study, by way of a later paper's figure, of films rich in H whose ratio we took to be 1:1:1, and don't lie on one line: deuterium's slope up to 200 °C is 0.89 eV, and H's from 300 °C is 1.29. In crystalline ZnO, where we set no bar as measured slopes disagree, HSE06's diffusivity at 300 °C was about 85 times two measured ones, which traps may lower. Models of films' anneals and transistors' drift that were built on like calculations have missed their tests against measurements.", "cell": {"atoms": "In24 Ga24 Zn24 O96", "side_Å": 12.9, "film's_density_g/cm³": 5.75}, "site": "cell 7, site 145, an O that was chosen at random, apart from its cell's others", "charges": [{"charge": "+1", "start": {"hydrogen_is": "a hydroxyl", "hydrogen": [{"nearest_O_Å": 0.973, "next_O_Å": 2.2, "between_those_O_Å": 3.11, "nearest_O's_metals": "In at 2.12 Å (5 O), Zn at 2.17 Å (5 O), In at 2.37 Å (6 O)", "Bader_charge_e": 0.61}]}, "search": "13 relaxations at neighbouring places, 28 NEBs and 34 saddles, after pooling with another search in this cell", "hops": [{"hop": "the proton moves to another O", "saddles_on_the_way": 1, "H_moves_Å": [1.07], "film's_change": {"furthest_move": "O by 0.63 Å", "move_over_0.5_Å": "1 O", "bonds_broken": "1 Ga–O"}, "saddle": {"its_unstable_mode_moves_most": "H", "hydrogen": [{"nearest_O_Å": 1.191, "next_O_Å": 1.31, "between_those_O_Å": 2.49, "nearest_O's_metals": "In at 2.14 Å (4 O), In at 2.18 Å (5 O), Ga at 2.30 Å (5 O)", "Bader_charge_e": 0.62}], "atoms_within_3.5_Å_of_the_moving_H_xyz": "H 0.00 0.00 0.00; O -0.52 -0.94 -0.51; O 0.52 1.16 0.30; O 1.28 0.20 -2.13; Ga 1.52 -1.51 -1.41; In -1.87 0.13 -1.77; O 2.26 -1.63 0.24; Zn 1.55 1.99 -1.34; O -2.47 1.46 -0.29; In -1.04 2.80 0.50; In 1.73 1.55 2.00; In -0.92 -3.00 0.09; O -0.25 -1.19 3.01", "imaginary_wavenumber_cm⁻¹": 994}, "end": {"hydrogen_is": "a hydroxyl", "hydrogen": [{"nearest_O_Å": 0.988, "next_O_Å": 1.93, "between_those_O_Å": 2.84, "nearest_O's_metals": "In at 2.12 Å (4 O), In at 2.13 Å (5 O)", "Bader_charge_e": 0.63}]}, "end_over_the_start_eV": {"r²SCAN": 0.38, "HSE06": 0.36, "DD-PBE0": 0.36, "HISS": 0.33, "HSE06, relaxed": 0.36}, "barrier_eV": {"r²SCAN": 0.56, "HSE06": 0.62, "DD-PBE0": 0.65, "HISS": 0.73, "HSE06, relaxed": 0.61}, "barrier's_range_across_methods": {"eV": 0.16, "percent_of_their_mean": 26}, "zero-point_change_eV": -0.14, "rates": {"100 °C": {"prefactor_THz": 1000.0, "log10_of_the_rate_per_second": {"r²SCAN": 7.4, "HSE06": 6.7, "DD-PBE0": 6.3, "HISS": 5.2, "HSE06, relaxed": 6.7}, "range_in_decades": 2.2, "H's_rate_over_D's": 3.9}, "250 °C": {"prefactor_THz": 310.0, "log10_of_the_rate_per_second": {"r²SCAN": 9.1, "HSE06": 8.5, "DD-PBE0": 8.3, "HISS": 7.5, "HSE06, relaxed": 8.6}, "range_in_decades": 1.6, "H's_rate_over_D's": 2.8}, "400 °C": {"prefactor_THz": 160.0, "log10_of_the_rate_per_second": {"r²SCAN": 10.0, "HSE06": 9.6, "DD-PBE0": 9.4, "HISS": 8.8, "HSE06, relaxed": 9.6}, "range_in_decades": 1.2, "H's_rate_over_D's": 2.3}}}, {"hop": "the proton moves to another O", "saddles_on_the_way": 2, "at_the_highest": "a rearrangement on the way", "H_moves_Å": [2.5], "film's_change": {"furthest_move": "Ga by 1.50 Å", "move_over_0.5_Å": "1 Ga, 2 Zn and 1 O", "bonds_broken": "2 Ga–O and 3 Zn–O", "bonds_made": "1 Ga–O and 1 Zn–O"}, "saddle": {"its_unstable_mode_moves_most": "Ga", "hydrogen": [{"nearest_O_Å": 0.973, "next_O_Å": 2.32, "between_those_O_Å": 3.21, "nearest_O's_metals": "In at 2.15 Å (5 O), In at 2.35 Å (6 O)", "Bader_charge_e": 0.59}], "atoms_within_3.5_Å_of_the_moving_H_xyz": "H 0.00 0.00 0.00; O 0.45 0.72 -0.47; O -0.28 -1.37 1.86; In 1.84 1.40 1.02; O -0.69 -1.56 -2.04; Ga 1.12 -1.29 -2.12; In -1.02 2.56 -0.60; O 0.47 1.32 2.55; O 2.22 -1.79 -0.81; O -2.41 1.17 -1.36; Zn -2.18 -1.51 1.49; Ga 0.07 -0.25 3.30; O 0.77 3.23 0.62; O 1.26 0.21 -3.15; O -3.21 0.04 1.29", "imaginary_wavenumber_cm⁻¹": 116}, "end": {"hydrogen_is": "a hydroxyl", "hydrogen": [{"nearest_O_Å": 0.969, "next_O_Å": 2.76, "between_those_O_Å": 3.68, "nearest_O's_metals": "Ga at 2.01 Å (4 O), Zn at 2.06 Å (4 O), In at 2.18 Å (5 O)", "Bader_charge_e": 0.59}]}, "end_over_the_start_eV": {"r²SCAN": 0.32, "HSE06": 0.33, "DD-PBE0": 0.33, "HISS": 0.27, "HSE06, relaxed": 0.33}, "barrier_eV": {"r²SCAN": 0.77, "HSE06": 0.8, "DD-PBE0": 0.83, "HISS": 0.88, "HSE06, relaxed": 0.8}, "barrier's_range_across_methods": {"eV": 0.11, "percent_of_their_mean": 14}, "zero-point_change_eV": -0.04, "rates": {"100 °C": {"prefactor_THz": 270.0, "log10_of_the_rate_per_second": {"r²SCAN": 4.1, "HSE06": 3.6, "DD-PBE0": 3.3, "HISS": 2.5, "HSE06, relaxed": 3.6}, "range_in_decades": 1.5, "H's_rate_over_D's": 1.0}, "250 °C": {"prefactor_THz": 250.0, "log10_of_the_rate_per_second": {"r²SCAN": 7.0, "HSE06": 6.7, "DD-PBE0": 6.4, "HISS": 5.9, "HSE06, relaxed": 6.7}, "range_in_decades": 1.1, "H's_rate_over_D's": 1.0}, "400 °C": {"prefactor_THz": 240.0, "log10_of_the_rate_per_second": {"r²SCAN": 8.6, "HSE06": 8.4, "DD-PBE0": 8.2, "HISS": 7.8, "HSE06, relaxed": 8.4}, "range_in_decades": 0.9, "H's_rate_over_D's": 1.0}}}, {"hop": "the proton moves to another O", "saddles_on_the_way": 1, "H_moves_Å": [3.74], "film's_change": {"furthest_move": "O by 0.22 Å"}, "saddle": {"its_unstable_mode_moves_most": "H", "hydrogen": [{"nearest_O_Å": 1.18, "next_O_Å": 1.29, "between_those_O_Å": 2.47, "nearest_O's_metals": "Ga at 1.87 Å (5 O), Ga at 2.02 Å (5 O), Zn at 2.17 Å (5 O)", "Bader_charge_e": 0.61}], "atoms_within_3.5_Å_of_the_moving_H_xyz": "H 0.00 0.00 0.00; O 1.02 -0.41 0.43; O -1.15 0.28 -0.53; Ga 1.71 -0.73 -1.28; In -1.96 -0.73 1.12; Zn 1.72 1.42 1.37; O 0.79 0.34 -2.54; Ga -0.97 -0.25 -2.61; O -0.60 -2.14 1.79; Ga 1.26 -2.19 1.35; O 0.56 -2.25 -1.71; O 1.59 2.39 -0.42; O 0.83 0.69 2.94; In -2.44 2.05 -1.11; Ga 0.04 3.47 0.04", "imaginary_wavenumber_cm⁻¹": 840}, "end": {"hydrogen_is": "a hydroxyl", "hydrogen": [{"nearest_O_Å": 0.971, "next_O_Å": 2.32, "between_those_O_Å": 2.9, "nearest_O's_metals": "In at 2.14 Å (4 O), In at 2.25 Å (6 O), Ga at 2.35 Å (5 O)", "Bader_charge_e": 0.58}]}, "end_over_the_start_eV": {"r²SCAN": 0.49, "HSE06": 0.47, "DD-PBE0": 0.47, "HISS": 0.44, "HSE06, relaxed": 0.47}, "barrier_eV": {"r²SCAN": 1.02, "HSE06": 1.05, "DD-PBE0": 1.07, "HISS": 1.14, "HSE06, relaxed": 1.05}, "barrier's_range_across_methods": {"eV": 0.12, "percent_of_their_mean": 11}, "zero-point_change_eV": -0.12, "rates": {"100 °C": {"prefactor_THz": 360.0, "log10_of_the_rate_per_second": {"r²SCAN": 0.8, "HSE06": 0.4, "DD-PBE0": 0.1, "HISS": -0.8, "HSE06, relaxed": 0.4}, "range_in_decades": 1.6, "H's_rate_over_D's": 3.3}, "250 °C": {"prefactor_THz": 140.0, "log10_of_the_rate_per_second": {"r²SCAN": 4.3, "HSE06": 4.1, "DD-PBE0": 3.9, "HISS": 3.2, "HSE06, relaxed": 4.0}, "range_in_decades": 1.1, "H's_rate_over_D's": 2.5}, "400 °C": {"prefactor_THz": 84.0, "log10_of_the_rate_per_second": {"r²SCAN": 6.3, "HSE06": 6.1, "DD-PBE0": 5.9, "HISS": 5.4, "HSE06, relaxed": 6.1}, "range_in_decades": 0.9, "H's_rate_over_D's": 2.2}}}, {"hop": "the proton moves to another O", "saddles_on_the_way": 3, "at_the_highest": "a rearrangement on the way", "H_moves_Å": [2.84], "film's_change": {"furthest_move": "Ga by 1.33 Å", "move_over_0.5_Å": "1 Ga, 1 Zn and 1 O", "bonds_broken": "1 In–O, 2 Ga–O and 2 Zn–O", "bonds_made": "1 Ga–O and 1 Zn–O"}, "saddle": {"its_unstable_mode_moves_most": "Ga", "hydrogen": [{"nearest_O_Å": 0.997, "next_O_Å": 1.61, "between_those_O_Å": 2.61, "nearest_O's_metals": "Zn at 1.97 Å (5 O), In at 2.06 Å (5 O)", "Bader_charge_e": 0.6}], "moving_O's_metals": "Zn at 1.97 Å (5 O), In at 2.06 Å (5 O)", "atoms_within_3.5_Å_of_the_moving_O_xyz": "O 0.00 0.00 0.00; H 0.91 -0.27 -0.29; Zn -0.12 1.02 -1.68; In 0.09 0.42 2.01; O -0.71 -0.90 -2.28; O 2.36 -0.78 -0.80; Ga -0.66 -2.28 -1.08; O -1.12 2.18 1.51; O 0.53 -2.85 0.13; Ga 2.08 -1.96 0.60; O 1.65 -1.08 2.18; O -1.40 2.54 -1.06; O 1.93 1.93 -1.51", "imaginary_wavenumber_cm⁻¹": 101}, "end": {"hydrogen_is": "a hydroxyl", "hydrogen": [{"nearest_O_Å": 1.005, "next_O_Å": 1.66, "between_those_O_Å": 2.63, "nearest_O's_metals": "Ga at 1.95 Å (4 O), Ga at 2.00 Å (4 O), Zn at 2.18 Å (4 O)", "Bader_charge_e": 0.6}]}, "end_over_the_start_eV": {"r²SCAN": 0.77, "HSE06": 0.7, "DD-PBE0": 0.7, "HISS": 0.67, "HSE06, relaxed": 0.7}, "barrier_eV": {"r²SCAN": 1.02, "HSE06": 0.96, "DD-PBE0": 0.96, "HISS": 0.93, "HSE06, relaxed": 0.97}, "barrier's_range_across_methods": {"eV": 0.09, "percent_of_their_mean": 9}, "zero-point_change_eV": 0.01, "rates": {"100 °C": {"prefactor_THz": 20.0, "log10_of_the_rate_per_second": {"r²SCAN": -0.5, "HSE06": 0.3, "DD-PBE0": 0.3, "HISS": 0.7, "HSE06, relaxed": 0.2}, "range_in_decades": 1.2, "H's_rate_over_D's": 1.0}, "250 °C": {"prefactor_THz": 21.0, "log10_of_the_rate_per_second": {"r²SCAN": 3.5, "HSE06": 4.1, "DD-PBE0": 4.1, "HISS": 4.3, "HSE06, relaxed": 4.0}, "range_in_decades": 0.8, "H's_rate_over_D's": 1.1}, "400 °C": {"prefactor_THz": 21.0, "log10_of_the_rate_per_second": {"r²SCAN": 5.7, "HSE06": 6.1, "DD-PBE0": 6.2, "HISS": 6.3, "HSE06, relaxed": 6.1}, "range_in_decades": 0.7, "H's_rate_over_D's": 1.1}}}]}, {"charge": "−1", "start": {"hydrogen_is": "H on metal", "hydrogen": [{"nearest_O_Å": 2.458, "its_metals": "Zn at 1.73 Å (4 O), In at 1.87 Å (5 O)", "Bader_charge_e": -0.47}]}, "search": "22 relaxations at neighbouring places, 14 NEBs and 21 saddles", "ionising": "It can give electrons to the conduction band, as it becomes a hydroxyl. In r²SCAN the lowest such way found has its top 1.44 eV over the start. That is only an upper bound, and has no rate, since the band lies well over its true edge at this k-point. That way is lower than any hop that was found at this charge, so in r²SCAN it would probably ionise first.", "hops": [{"hop": "from H on metal to a hydroxyl", "saddles_on_the_way": 2, "H_moves_Å": [2.12], "film's_change": {"furthest_move": "O by 0.61 Å", "move_over_0.5_Å": "1 O", "bonds_broken": "1 In–O"}, "saddle": {"its_unstable_mode_moves_most": "H", "hydrogen": [{"nearest_O_Å": 1.388, "next_O_Å": 2.59, "between_those_O_Å": 2.69, "nearest_O's_metals": "Ga at 1.90 Å (4 O), In at 2.19 Å (6 O), In at 2.43 Å (5 O)", "its_metals": "In at 1.86 Å (4 O), Ga at 2.14 Å (4 O), Zn at 2.23 Å (4 O)", "Bader_charge_e": -0.03}], "atoms_within_3.5_Å_of_the_moving_H_xyz": "H 0.00 0.00 0.00; O -1.26 -0.44 -0.39; In 0.96 0.40 1.55; Ga -0.18 -1.86 -1.05; Zn 0.91 0.99 -1.78; O 0.49 -0.82 -2.40; O -0.44 2.21 1.30; In -2.15 1.50 0.06; O -0.51 2.40 -1.32; O 1.11 -2.70 -0.06; O -0.40 0.24 3.16; Ga 2.78 -1.94 0.27; O 2.58 -1.10 1.92; O 3.17 -0.84 -1.13; Ga 0.13 3.47 0.13", "imaginary_wavenumber_cm⁻¹": 1132}, "end": {"hydrogen_is": "a hydroxyl", "hydrogen": [{"nearest_O_Å": 0.991, "next_O_Å": 2.52, "between_those_O_Å": 3.11, "nearest_O's_metals": "Ga at 1.94 Å (4 O), In at 2.25 Å (6 O)", "Bader_charge_e": 0.43}], "trapped_electrons": {"of_the_highest_filled_level": "In with 4 O has 21% (and gains 0.77 e), Zn with 4 O has 8% (and gains 0.15 e)", "closest_of_those_metals": "In–Zn at 3.21 Å, against 3.55 in the perfect film"}}, "end_over_the_start_eV": {"r²SCAN": 1.04, "HSE06": 1.04, "DD-PBE0": 1.11, "HISS": 1.37, "HSE06, relaxed": 1.03}, "barrier_eV": {"r²SCAN": 1.53, "HSE06": 1.61, "DD-PBE0": 1.67, "HISS": 1.92, "HSE06, relaxed": 1.61}, "barrier's_range_across_methods": {"eV": 0.39, "percent_of_their_mean": 23}, "zero-point_change_eV": -0.1, "rates": {"100 °C": {"prefactor_THz": 1700.0, "log10_of_the_rate_per_second": {"r²SCAN": -5.5, "HSE06": -6.5, "DD-PBE0": -7.3, "HISS": -10.7, "HSE06, relaxed": -6.5}, "range_in_decades": 5.2, "H's_rate_over_D's": 3.0}, "250 °C": {"prefactor_THz": 650.0, "log10_of_the_rate_per_second": {"r²SCAN": 0.0, "HSE06": -0.7, "DD-PBE0": -1.3, "HISS": -3.7, "HSE06, relaxed": -0.7}, "range_in_decades": 3.7, "H's_rate_over_D's": 2.0}, "400 °C": {"prefactor_THz": 440.0, "log10_of_the_rate_per_second": {"r²SCAN": 3.2, "HSE06": 2.6, "DD-PBE0": 2.2, "HISS": 0.3, "HSE06, relaxed": 2.6}, "range_in_decades": 2.9, "H's_rate_over_D's": 1.7}}, "notes": ["At the end, in r²SCAN, the highest filled level lies over the conduction edge or within 0.3 eV of it, so in a larger cell the band may take its electrons."]}, {"hop": "H moves among the metals", "saddles_on_the_way": 1, "H_moves_Å": [3.55], "film's_change": {"furthest_move": "O by 0.77 Å", "move_over_0.5_Å": "1 O", "bonds_made": "1 Zn–O"}, "saddle": {"its_unstable_mode_moves_most": "H", "hydrogen": [{"nearest_O_Å": 2.19, "its_metals": "In at 1.67 Å (4 O), Ga at 1.92 Å (4 O)", "Bader_charge_e": -0.36}], "atoms_within_3.5_Å_of_the_moving_H_xyz": "H 0.00 0.00 0.00; In -0.73 1.33 0.69; Ga 1.44 -1.08 -0.66; O -0.20 -1.89 -1.09; O 1.85 -0.51 1.05; O -1.99 0.91 -1.13; Ga -1.53 -0.80 -1.79; O 1.70 0.06 -2.08; O 0.87 2.32 1.70; In 1.00 -1.32 2.74; O -2.03 1.17 2.28; Zn 2.66 1.28 1.64; Zn -0.70 1.86 -2.74; O -2.63 -1.55 1.66", "imaginary_wavenumber_cm⁻¹": 415}, "end": {"hydrogen_is": "H on metal", "hydrogen": [{"nearest_O_Å": 2.313, "its_metals": "In at 1.88 Å (5 O), In at 1.93 Å (5 O)", "Bader_charge_e": -0.43}]}, "end_over_the_start_eV": {"r²SCAN": 0.91, "HSE06": 0.86, "DD-PBE0": 0.85, "HISS": 0.85, "HSE06, relaxed": 0.86}, "barrier_eV": {"r²SCAN": 1.59, "HSE06": 1.53, "DD-PBE0": 1.53, "HISS": 1.55, "HSE06, relaxed": 1.53}, "barrier's_range_across_methods": {"eV": 0.06, "percent_of_their_mean": 4}, "zero-point_change_eV": 0.0, "rates": {"100 °C": {"prefactor_THz": 31.0, "log10_of_the_rate_per_second": {"r²SCAN": -8.0, "HSE06": -7.2, "DD-PBE0": -7.2, "HISS": -7.4, "HSE06, relaxed": -7.2}, "range_in_decades": 0.8, "H's_rate_over_D's": 1.3}, "250 °C": {"prefactor_THz": 36.0, "log10_of_the_rate_per_second": {"r²SCAN": -1.8, "HSE06": -1.2, "DD-PBE0": -1.2, "HISS": -1.3, "HSE06, relaxed": -1.2}, "range_in_decades": 0.6, "H's_rate_over_D's": 1.3}, "400 °C": {"prefactor_THz": 40.0, "log10_of_the_rate_per_second": {"r²SCAN": 1.7, "HSE06": 2.1, "DD-PBE0": 2.1, "HISS": 2.0, "HSE06, relaxed": 2.1}, "range_in_decades": 0.5, "H's_rate_over_D's": 1.3}}}]}], "note_on_the_runs": "A run of rough relaxations has up to four, with the time of all and the steps of the longest.", "run_times": ["rough r²SCAN relaxations of a search, in our DFT code, 10 runs (169 atoms): 95 to 650 s each on 8 vCPUs (AMD EPYC, Intel Xeon).", "rough r²SCAN bands, with their saddles and descents, in our DFT code, 42 runs (169 atoms): 129 to 2,851 s each on 8 vCPUs (AMD EPYC, Intel Xeon).", "a rough r²SCAN saddle and its descents, in our DFT code (169 atoms): 250 s on 4 vCPUs (AMD EPYC).", "r²SCAN saddle search and single point, in our DFT code, 7 runs (169 atoms): 209 to 331 s each on 8 vCPUs (AMD EPYC, Intel Xeon).", "single points in HSE06, DD-PBE0, HISS, with the search for lower states, in our DFT code, 2 runs (169 atoms): 38 to 39 s each on one H100.", "HSE06 saddle search and single point, in our DFT code (169 atoms): 30 s on one H100.", "r²SCAN relaxation and single point, in our DFT code, 6 runs (169 atoms): 174 to 385 s each on 8 vCPUs (AMD EPYC, Intel Xeon).", "HSE06 relaxation and single point, in our DFT code (169 atoms): 22 s on one H100.", "the whole cell's rough r²SCAN force constants, by finite differences, in our DFT code, 7 runs (169 atoms): 176 to 247 s each on one H200.", "the whole cell's rough r²SCAN force constants, by finite differences, in our DFT code, 3 runs (169 atoms): 183 to 188 s each on one H100.", "single points in HSE06, DD-PBE0, HISS, with the search for lower states, in our DFT code, 10 runs (169 atoms): 38 to 72 s each on one H200.", "HSE06 saddle search and single point, in our DFT code, 5 runs (169 atoms): 26 to 33 s each on one H200.", "HSE06 relaxation and single point, in our DFT code, 5 runs (169 atoms): 22 to 27 s each on one H200.", "single points in r²SCAN, HSE06, DD-PBE0, HISS, with the search for lower states, in our DFT code, 4 runs (169 atoms): 40 to 56 s each on one H100."]}